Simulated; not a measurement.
{"formula": "Ga4SnSb2Se", "space_group": "I-42m", "property": "surface energy and band edges", "of": {"face": "(1 1 0)", "termination": "half a plane of Ga2Sb2, with Ga2SnSe at 2.12 Å beneath it as cut"}, "method": {"name": "r²SCAN+rVV10 on a slab, with HSE06 for the band edges that are marked so", "program": "dft", "known_error": "In our tests on ten faces, ionisation energies were on average 0.4 eV off in HSE06 and 0.8 in r²SCAN, and up to 1.1 and 1.7 too low (MgO), and seven faces' affinities 0.3 and 0.4 eV off on average, and up to 0.9 and 1.2; the surface energy is untested."}, "notes": ["The cut leaves half of one plane on each side, and a face that ends in a whole plane can have very different values.", "The cut breaks 7.8 Ga–Sb (2.63 Å) and 3.9 Ga–Sn (2.61 Å) bonds per nm², for the two new faces together.", "The slab is bare and stoichiometric. A learned potential (PET-OMat) chose its cut and starting positions, from which r²SCAN+rVV10 relaxed it, with its middle held. A reconstruction may have been missed.", "The remaining notes are on the crystal's structure and ground state.", "The ground state's two gaps alone don't show whether spin–orbit coupling has inverted the bands.", "With spin–orbit coupling a gap in r²SCAN+rVV10 is usually too narrow, unless the bands are inverted, so it needn't be nearer the real one than the gap without."], "caution": "Some of these results are doubtful; see the notes after them.", "values": {"surface_energy_J_per_m2": 0.93, "ionisation_energy_eV": 4.89, "electron_affinity_eV": 4.54, "ionisation_energy_hse06_eV": 5.0, "electron_affinity_hse06_eV": 4.33, "gap_at_face_eV": 0.35, "tensile_surface_stress_averaged_over_directions_N_per_m": 1.6, "outer_atoms_move_out_from_slab_middle_A": {"Ga": -0.8, "Sb": -0.27}}, "structure": {"cell": {"a": 6.032, "c": 12.081}, "sites": [["Ga", "8i", 0.2473, 0.2473, 0.3778], ["Sn", "2a", 0, 0, 0], ["Sb", "4d", 0, 0.5, 0.25], ["Se", "2b", 0, 0, 0.5]], "relaxed_in": "r²SCAN+rVV10", "starting_structure": "a calculated one from the Alexandria database", "slab": {"atoms": 40, "thickness_A": 21.3, "surface_cell": {"a": 7.39, "b": 7.39, "gamma": 109.5}}}, "ground_state": {"method": "r²SCAN+rVV10", "program": "dft", "energy_above_hull_meV_per_atom": 47, "magnetic_order": "none"}, "notes_on_the_results": {"notes": ["Relaxing moves Ga atoms by up to 1.2 Å, so the values are of a face that has rearranged, and may no longer end as it was cut.", "The values leave out spin–orbit coupling, which takes the crystal's gap from 0.35 to 0.23 eV, and can move both band edges. If it inverts the bands, the real face may have states that cross the gap.", "Another cut of this face, which the learned potential puts about as low or lower, wasn't calculated to the end or failed a check.", "The remaining notes are on the crystal's structure and ground state.", "In r²SCAN+rVV10, a gap as narrow as this crystal's is often half the real one, or less."]}, "run_times": {"this_property": ["The learned potential PET-OMat, first guess at the structure, which DFT may not use (8 atoms): 7 s on 4 vCPUs (AMD EPYC).", "The learned potential PET-OMat, screening and relaxations of candidate slabs, 3 runs (at most 128 atoms): from 63 s (1 face) to 4.8 min (13 faces) on 16 vCPUs, summing to 7.9 min.", "r²SCAN+rVV10 single point, 32 runs: from 13 s (24 atoms, 9 k-points, cell with vacuum) to 4.5 min (64 atoms, 40 k-points, cell with vacuum) on 16 vCPUs (AMD EPYC), summing to 27 min.", "r²SCAN+rVV10 single point, 3 runs: from 21 s (8 atoms, 150 k-points) to 45 s (16 atoms, 105 k-points) on 4 vCPUs (AMD EPYC), summing to 95 s.", "r²SCAN+rVV10 single point, 3 runs: from 7 s (8 atoms, 128 k-points) to 53 s (16 atoms, 96 k-points) on 4 vCPUs, summing to 86 s.", "r²SCAN+rVV10 relaxation in a fixed cell, 12 runs (cell with vacuum): from 30 s (24 atoms, 16 k-points, 6 steps) to 1.8 min (64 atoms, 8 k-points, 7 steps) on 16 vCPUs (AMD EPYC), summing to 12 min.", "r²SCAN+rVV10 single point with band energies, 6 runs (cell with vacuum): from 50 s (32 atoms, 20 k-points, bands at 20 k-points) to 2.8 min (64 atoms, 12 k-points, bands at 17 k-points) on 16 vCPUs (AMD EPYC), summing to 10 min.", "r²SCAN+rVV10 single point with band energies, 2 runs (8 atoms, bands at 1 k-point): 9 s (75 k-points) and 12 s (5×5×5 k-mesh) on 4 vCPUs (AMD EPYC).", "HSE06 single point with band energies (8 atoms, 75 k-points, bands at 2 k-points): 27 s on 16 vCPUs (AMD EPYC).", "HSE06 single point, 6 runs (cell with vacuum): from 61 s (24 atoms, 9 k-points) to 4.8 min (48 atoms, 6 k-points) on 16 vCPUs (AMD EPYC), summing to 16 min.", "Together these used 20 vCPU-hours.", "These runs were for 8 cuts of its faces together."]}}